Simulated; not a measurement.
{"material": "amorphous As₄₀S₃₅Te₂₅", "family": "infrared chalcogenide glasses", "design": {"base": "As", "second": "Te", "second_percent": 25, "third": "S", "third_percent": 35, "fourth": null, "fourth_percent": 0}, "nominal_atomic_percent": {"As": 40.0, "S": 35.0, "Te": 25.0}, "method": "One cell of this glass, which learned potentials quenched from the melt and DFT then relaxed. One cell's values scatter about the glass's. The melts were cooled under a load, which was chosen to bring six trial glasses near their measured densities. So fast a quench leaves more disorder than a real glass has, and the composition may really crystallise or unmix. VASP then calculated the cells in r²SCAN+rVV10 at one k-point, without spin. A cell counts as relaxed if no force is over 0.15 eV/Å. A learned potential proposes how the ions follow a strain or a field, and directions in which it slides are pinned. That can leave one cell's modulus a fifth too high. The moduli are Voigt's averages, an upper bound. Neighbours are counted within 0.4 Å of the sum of their covalent radii but not across four-membered rings, and their means are over the atoms. The mean bond length averages each kind of bond's median. The formation energy is from the elements' crystals and molecules, whose runs had their own cutoff and k-meshes, with no correction. The electrons' responses are plain r²SCAN's. The spectrum is of independent electrons on a finer mesh, with the empty bands raised by HSE06's shift. Tauc's line is fitted where α is 100,000 to 400,000 per cm. The index is at 1550 nm, from that spectrum alone. The index leaves out the defects' absorption, below the Tauc gap or under 0.25 eV in r²SCAN. A nearly gapless cell's index can be a fifth from the others'.", "check_against_measurements": {"summary": "Against measurements on chalcogenide films and glasses, this method's mean error, and its root-mean-square error in a change, were: density 3% low and 4% (32 cases, and 1 with no value); Young's modulus 14% low and 20% (32 cases); index 7% high and 11% (18 cases); dielectric constant κ 4% high and 24% (8 cases, and 2 with no value); Tauc gap 22% low and 29% (27 cases). Over amorphous materials of all sorts, they were 1% high and 2% for 50 bond lengths, and 1% high and 13% for 53 coordination numbers. Between like materials the Tauc gap did no better than predicting no change. There were too few cases to judge dielectric constant κ. No formation energy or thermal conductivity was compared.", "properties": {"density": {"bar": "met", "least_change_taken_as_resolved": "10%"}, "Young's modulus": {"bar": "missed, with an error in a change of 20%, against a bar of 13% and 44% for predicting no change", "least_change_taken_as_resolved": "22%"}, "refractive index": {"bar": "missed, with an error in a change of 11%, against a bar of 3.5% and 22% for predicting no change", "least_change_taken_as_resolved": "13%"}, "mean bond length": {"bar": "missed, with an error in a change of 2.7% among films, against a bar of 2% and 22% for predicting no change", "least_change_taken_as_resolved": "4%"}, "mean coordination number": {"bar": "missed, with an error in a change of 13% (15% among films), against a bar of 10% and 69% for predicting no change", "least_change_taken_as_resolved": "17%"}}, "failed": {"Tauc gap, between like materials": "an error in a change of 29%, against a bar of 9% and 24% for predicting no change"}}, "atoms_in_the_cell": {"As": 40, "S": 35, "Te": 25}, "density_g_per_cm3": 4.213, "youngs_modulus_gpa": 19.177, "mean_coordination": 2.42, "mean_bond_length_angstrom": 2.443, "formation_energy_ev_per_atom": 0.013, "bulk_modulus_gpa": 15.212, "shear_modulus_gpa": 7.434, "failures": [], "structure_from_the_learned_potential": {"cubic_cell_side_angstrom": 14.098, "positions_angstrom": {"As": [[8.766, 8.736, 8.091], [8.056, 8.009, 10.401], [9.781, 0.871, 5.964], [12.703, 10.285, 4.172], [13.163, 0.842, 4.513], [8.57, 12.539, 8.572], [4.003, 2.2, 0.022], [8.681, 10.27, 12.784], [1.536, 4.877, 0.413], [3.379, 9.122, 4.582], [2.199, 12.659, 4.381], [6.145, 13.38, 8.602], [4.131, 4.062, 11.153], [6.694, 0.698, 1.823], [3.107, 12.93, 10.29], [12.423, 7.518, 8.91], [12.003, 1.979, 6.497], [7.364, 7.691, 2.107], [11.642, 9.329, 10.521], [13.499, 8.476, 13.465], [12.063, 5.126, 0.788], [3.746, 1.604, 7.866], [3.355, 7.251, 2.882], [6.227, 1.237, 5.179], [1.973, 7.288, 11.558], [9.843, 1.055, 0.167], [1.71, 3.57, 5.696], [6.142, 5.376, 4.052], [0.604, 9.446, 6.817], [13.544, 4.383, 9.393], [11.435, 10.417, 1.059], [5.883, 11.615, 13.893], [13.655, 12.632, 10.133], [7.473, 13.366, 12.01], [12.105, 1.863, 13.704], [9.609, 13.318, 10.75], [6.064, 6.909, 9.487], [9.342, 6.033, 13.029], [5.057, 9.241, 0.25], [12.163, 1.625, 10.589]], "S": [[5.417, 1.977, 3.218], [6.153, 5.779, 1.821], [6.714, 8.063, 13.534], [3.965, 5.868, 4.541], [1.451, 12.11, 8.979], [8.12, 13.926, 3.201], [12.971, 6.203, 10.628], [5.753, 9.267, 2.412], [11.348, 8.119, 13.67], [12.857, 8.622, 5.698], [10.4, 11.74, 12.098], [13.591, 9.719, 11.504], [11.328, 9.04, 2.872], [13.098, 0.396, 8.924], [11.083, 4.61, 12.882], [12.818, 3.048, 1.38], [2.834, 2.453, 12.217], [4.644, 2.64, 6.081], [2.952, 3.526, 1.55], [0.478, 8.152, 8.661], [13.886, 3.013, 11.164], [4.636, 11.744, 9.115], [2.249, 8.029, 6.24], [7.332, 7.246, 4.437], [1.617, 2.442, 7.672], [8.01, 11.357, 0.589], [7.099, 11.099, 11.398], [9.493, 6.343, 10.751], [1.854, 10.424, 3.612], [4.91, 3.034, 9.262], [6.099, 0.311, 10.628], [3.612, 12.574, 5.972], [13.656, 10.309, 0.746], [0.905, 2.134, 4.176], [8.932, 0.632, 8.064]], "Te": [[10.977, 3.449, 9.091], [7.257, 4.266, 13.099], [3.759, 9.057, 10.767], [9.235, 2.427, 2.373], [10.805, 11.865, 5.185], [11.766, 12.92, 2.244], [2.452, 5.469, 9.69], [11.706, 4.086, 4.965], [0.875, 6.341, 2.519], [8.705, 2.199, 12.155], [14.085, 12.979, 5.951], [9.815, 5.227, 2.15], [12.05, 11.14, 8.659], [3.48, 6.289, 13.458], [2.884, 11.202, 12.326], [13.287, 13.67, 14.079], [2.773, 13.989, 0.695], [7.105, 5.037, 8.014], [6.464, 11.512, 5.589], [8.301, 2.986, 5.524], [9.373, 6.369, 7.163], [6.198, 8.99, 7.698], [4.854, 12.696, 2.06], [13.829, 5.325, 6.146], [8.664, 10.16, 4.683]]}}, "structure_relaxed_by_dft": {"cubic_cell_side_angstrom": 14.229, "positions_angstrom": {"As": [[8.695, 8.408, 8.494], [7.867, 7.802, 10.752], [9.674, 0.685, 6.111], [13.009, 10.446, 4.254], [13.232, 0.575, 4.576], [7.877, 12.199, 8.055], [3.785, 2.221, 14.16], [8.551, 10.086, 13.186], [1.611, 5.062, 0.339], [3.458, 9.056, 4.684], [2.187, 12.614, 4.171], [5.828, 13.513, 8.608], [3.746, 3.712, 11.075], [6.89, 1.052, 1.686], [2.952, 12.849, 10.427], [12.35, 7.894, 8.919], [11.727, 1.84, 7.013], [7.569, 8.172, 2.355], [11.741, 9.617, 10.765], [13.926, 8.908, 13.543], [12.153, 5.541, 1.169], [3.256, 1.462, 7.495], [3.614, 7.382, 2.833], [5.99, 1.251, 5.074], [1.99, 7.193, 11.606], [10.241, 1.169, 0.256], [1.461, 3.469, 5.053], [6.405, 5.487, 3.828], [0.749, 9.373, 6.83], [13.549, 4.718, 9.343], [11.704, 10.353, 1.105], [5.989, 11.997, 13.99], [13.787, 12.79, 10.408], [8.066, 13.161, 11.754], [12.349, 2.41, 13.96], [10.512, 13.269, 10.99], [5.905, 6.605, 9.766], [9.258, 6.162, 13.499], [5.1, 9.764, 0.492], [12.502, 1.709, 10.849]], "S": [[5.521, 2.229, 3.092], [6.42, 6.273, 1.688], [6.72, 8.611, 13.697], [4.219, 5.768, 4.323], [1.28, 12.003, 9.158], [8.326, 0.005, 2.975], [12.75, 6.415, 10.583], [5.896, 9.719, 2.636], [11.706, 8.556, 13.844], [12.929, 8.915, 5.922], [10.903, 11.938, 12.597], [13.853, 9.875, 11.443], [11.843, 8.987, 2.924], [13.814, 0.581, 9.376], [11.213, 5.04, 13.36], [13.027, 3.47, 1.598], [2.351, 2.442, 12.421], [4.468, 2.661, 6.012], [2.876, 3.611, 1.513], [0.364, 8.136, 8.688], [13.94, 3.468, 11.152], [4.476, 11.747, 9.181], [2.071, 7.758, 6.022], [7.412, 7.436, 4.512], [1.418, 2.806, 7.247], [8.081, 11.591, 0.555], [7.604, 10.997, 11.295], [9.414, 6.273, 11.205], [2.034, 10.35, 3.531], [4.37, 2.385, 9.37], [6.477, 0.063, 10.619], [3.894, 12.881, 5.414], [13.901, 10.738, 0.684], [0.818, 1.698, 3.794], [8.985, 0.015, 8.135]], "Te": [[10.944, 3.149, 9.193], [7.442, 4.179, 13.634], [3.746, 9.0, 10.804], [9.369, 2.433, 2.438], [11.035, 12.08, 5.005], [12.395, 13.505, 2.311], [2.239, 5.39, 9.618], [11.387, 3.789, 5.241], [1.127, 6.664, 2.388], [8.951, 2.278, 12.424], [0.159, 12.953, 6.002], [10.02, 5.486, 2.63], [11.832, 11.573, 8.985], [3.639, 6.281, 13.387], [2.857, 11.075, 12.441], [13.81, 0.241, 0.067], [2.719, 14.162, 0.837], [6.977, 4.67, 8.411], [7.005, 11.615, 5.647], [8.136, 2.792, 5.674], [9.251, 6.056, 7.538], [6.108, 8.559, 8.005], [5.083, 13.079, 1.964], [13.705, 5.184, 5.567], [9.134, 10.03, 4.918]]}}, "run_times": ["melt and quench on a learned NEP in LAMMPS, and an anneal on PET-MAD-S 1.6, 6 runs (100 atoms): 1,160 to 1,302 s each on 4 vCPUs (AMD EPYC).", "r²SCAN+rVV10 relaxation in VASP, 6 runs (100 atoms): 814 to 1,903 s each on 16 vCPUs (AMD EPYC).", "r²SCAN response to a field in VASP, 2 runs (100 atoms): 1,685 to 3,442 s each on 16 vCPUs (AMD EPYC).", "r²SCAN+rVV10 force constants in VASP, 2 runs (100 atoms): 477 to 671 s each on 16 vCPUs (Intel Xeon).", "r²SCAN+rVV10 elastic constants in VASP, 5 runs (100 atoms): 698 to 1,720 s each on 16 vCPUs (AMD EPYC, Intel Xeon).", "HSE06 levels in VASP, 4 runs (100 atoms): 118 to 469 s each on 16 vCPUs (AMD EPYC, Intel Xeon).", "r²SCAN optical spectrum in VASP, 4 runs (100 atoms): 388 to 653 s each on 16 vCPUs (Intel Xeon).", "r²SCAN response to a field in VASP, with no result, 2 runs: 72 to 79 s each on 16 vCPUs (AMD EPYC)."]}